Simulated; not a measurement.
{"formula": "Hf2ZrC2", "space_group": "R-3m", "property": "shifts of the vibrations at Γ with pressure", "method": {"name": "harmonic modes at Γ, from force constants by perturbation theory in r²SCAN, in cells with 2% less and more volume, with the shape and atoms relaxed", "program": "The DFT code, with our own scripts for the modes and their slopes", "known_error": "In our only test on a metal, Sb, the slope was nearly twice the measured one, while in 14 insulators without moments, half of 62 measured slopes, all under 10 cm⁻¹ per GPa, were met within 0.4."}, "notes": ["A Grüneisen parameter is −d ln ν/d ln V, and a slope is that times the frequency over the bulk modulus, both at zero pressure and 0 K.", "In our tests, two codes' Grüneisen parameters differed by up to 0.15 for lines above 170 cm⁻¹, and mostly by up to 0.4 for those from 90 to 150, and none under 90 was compared. For a line near 90 cm⁻¹ that pressure softens fast, they were −5.9 and −4.4.", "In our tests on 20 non-magnetic metals in r²SCAN, 1.5 times the k-points along each axis changed the highest line's Grüneisen parameter by 3% or less in 18, and by 10 and 14% in the other two.", "The k-points can move a metal's low modes far: in our tests a denser mesh raised one by half in one metal, and made a large imaginary one real in another.", "The values leave out spin–orbit coupling."], "caution": "Some of these results are doubtful; see the notes after them.", "values": {"highest_mode_slope_cm-1_per_GPa": 3.8, "highest_mode_gruneisen_parameter": 1.04, "least_gruneisen_parameter_of_modes_from_50_cm-1": 0.87, "modes": [{"frequency_cm-1": 85, "symmetry": "Eg", "allowed_in": "Raman", "gruneisen_parameter": 2.6, "slope_cm-1_per_GPa": 1.4, "kinetic_energy_and_motion": "Hf 98%"}, {"frequency_cm-1": 143, "symmetry": "A1g", "allowed_in": "Raman", "gruneisen_parameter": 1.6, "slope_cm-1_per_GPa": 1.4, "kinetic_energy_and_motion": "Hf 99%"}, {"frequency_cm-1": 176, "symmetry": "Eu", "allowed_in": "infrared", "gruneisen_parameter": 1.02, "slope_cm-1_per_GPa": 1.1, "kinetic_energy_and_motion": "Zr 77%, Hf 22%"}, {"frequency_cm-1": 251, "symmetry": "A2u", "allowed_in": "infrared", "gruneisen_parameter": 1.27, "slope_cm-1_per_GPa": 2.0, "kinetic_energy_and_motion": "Zr 80%, Hf 20%"}, {"frequency_cm-1": 465, "symmetry": "A2u", "allowed_in": "infrared", "gruneisen_parameter": 0.97, "slope_cm-1_per_GPa": 2.8, "kinetic_energy_and_motion": "C 95%; stretches Zr–C and Hf–C"}, {"frequency_cm-1": 547, "symmetry": "Eu", "allowed_in": "infrared", "gruneisen_parameter": 0.87, "slope_cm-1_per_GPa": 3.0, "kinetic_energy_and_motion": "C 94%; stretches Hf–C and Zr–C"}, {"frequency_cm-1": 553, "symmetry": "Eg", "allowed_in": "Raman", "gruneisen_parameter": 0.95, "slope_cm-1_per_GPa": 3.3, "kinetic_energy_and_motion": "C 98%; stretches Hf–C and Zr–C"}, {"frequency_cm-1": 575, "symmetry": "A1g", "allowed_in": "Raman", "gruneisen_parameter": 1.04, "slope_cm-1_per_GPa": 3.8, "kinetic_energy_and_motion": "C 99%; stretches Zr–C and Hf–C"}], "bulk_modulus_GPa": 159, "percent_change_of_axes_for_1_percent_of_volume": {"a": 0.3, "c": 0.4}}, "structure": {"cell": {"a": 3.309, "c": 24.063}, "sites": [["Hf", "6c", 0, 0, 0.2257], ["Zr", "3a", 0, 0, 0], ["C", "6c", 0, 0, 0.3926]], "relaxed_in": "r²SCAN", "starting_structure": "a calculated one from the Alexandria database"}, "ground_state": {"method": "r²SCAN", "program": "dft", "energy_above_hull_meV_per_atom": 42, "magnetic_order": "none"}, "notes_on_the_results": {"notes": ["If it's really a metal, free electrons largely hide the infrared lines.", "A separate calculation of its harmonic spectrum, by frozen waves, found no imaginary mode at its own wavevectors."]}, "run_times": {"this_property": ["r²SCAN relaxation in a fixed cell, 5 runs (5 atoms, 1,250 k-points): from 7 s (1 step) to 23 s (4 steps) on 16 vCPUs (Intel Xeon), summing to 60 s.", "r²SCAN DFPT Γ-point phonons with their ground state, 3 runs (5 atoms, 1,250 k-points): 10 to 14 min each on 16 vCPUs (Intel Xeon), summing to 37 min.", "Together these used 10 vCPU-hours."]}}